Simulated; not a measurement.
{"formula": "Ca2LaCu", "space_group": "P4mm", "property": "magnetic moments under pressure", "method": {"name": "r²SCAN, from cells of slightly less and more volume with the shape and atoms relaxed, at 0 K", "program": "dft", "known_error": "In our tests of r²SCAN on three strongly magnetic metals, the net moment's fall with pressure was within 12% of the measured one in two of them, but three times too small in YFe₂, and in 29 crystals whose d ln m/d ln V was 1 or more, another meta-GGA found no magnetic order in half, and typically differed by a factor of two in the rest."}, "caution": "Some of these results are doubtful; see the notes after them.", "values": {"log_moment_slope_with_log_volume": 0.02, "hydrostatic_bulk_modulus_GPa": 25.5}, "structure": {"cell": {"a": 3.662, "c": 9.687}, "sites": [["Ca", "1a", 0, 0, 0], ["Ca", "1b", 0.5, 0.5, 0.3223], ["La", "1a", 0, 0, 0.6453], ["Cu", "1b", 0.5, 0.5, 0.8151]], "relaxed_in": "r²SCAN", "starting_structure": "a calculated one from the Alexandria database"}, "ground_state": {"method": "r²SCAN", "program": "dft", "energy_above_hull_meV_per_atom": 63, "magnetic_order": "ferromagnetic", "kind_of_order_is_decided_in_this_method": false}, "notes_on_the_results": {"notes": ["With 2% less and more volume (steps of 0.02 in ln V), and the shape and atoms relaxed, in the same magnetic order, the pressure changes by +0.53 and −0.49 GPa, which is a bulk modulus of 25.5 GPa. Each 1% of volume changes a by 0.31% and c by 0.39%.", "The integral of the spin density's size, which is 0.20 μB per atom, changes by −0.09% when squeezed and by −0.03% when stretched, so d ln m/d ln V is 0.02. The net moment changes by −0.004 and +0.003 μB per formula unit.", "Its elastic constants didn't settle whether the structure is mechanically stable, and these results are for it with its symmetry kept.", "The remaining notes are on the crystal's structure and ground state.", "The magnetic order is undecided, since a rougher run with opposed spins, which are slight within the atomic spheres, ended near or below parallel spins and wasn't followed up. DFT often gives a metal weak moments that the real one lacks, so this one's may not be real."]}, "run_times": {"this_property": ["r²SCAN relaxation in a fixed cell, 7 runs (4 atoms, 1,620 k-points, spin-polarised): from 22 s (1 step) to 71 s (3 steps) on 16 vCPUs, summing to 4.7 min."]}}